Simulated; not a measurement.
{"formula": "CaCuBi", "space_group": "P6_3/mmc", "property": "vacancy", "of": {"defect": "Cu vacancy", "charge": 0}, "method": {"name": "r²SCAN+rVV10 supercell, relaxed in a fixed cell", "program": "dft", "known_error": "In 25 pure metals the vacancy's energy was 0.3 eV from the measured one on average and up to 1.1 eV off; no alloy or metallic compound was checked, and of magnetic compounds only two oxides, whose O vacancies were 0.3 and 0.9 eV too high."}, "notes": ["It is in a supercell of 48 atoms that repeats every 11.4 Å.", "The values leave out spin–orbit coupling."], "caution": "Some of these results are doubtful; see the notes after them.", "values": {"formation_energy_with_its_atom_put_in_its_element_eV": -0.47, "the_same_with_no_atom_moved_eV": -0.38, "element_as": "fcc Cu (space group Fm-3m)", "change_of_net_moment_muB": 0.0}, "structure": {"cell": {"a": 4.538, "c": 8.198}, "sites": [["Ca", "2a", 0, 0, 0], ["Cu", "2c", "1/3", "2/3", 0.25], ["Bi", "2d", "1/3", "2/3", 0.75]], "relaxed_in": "r²SCAN+rVV10", "starting_structure": "a calculated one from the Materials Project"}, "ground_state": {"method": "r²SCAN+rVV10", "program": "dft", "energy_above_hull_meV_per_atom": 53, "magnetic_order": "none"}, "notes_on_the_results": {"notes": ["Since its energy is below zero, the perfect crystal would give up some Cu to the element.", "Relaxing moves the nearest atoms: 3 Bi by 0.10 Å inwards.", "The defect shifts the Fermi level of so small a cell, so the energy can lie 0.5 eV above a lone defect's.", "A learned potential (PET-OMat) finds the crystal itself ready to distort, which may be its own error, so DFT started from the undistorted crystal. Other minima weren't looked for, and one may be lower.", "The remaining notes are on the crystal's structure and ground state.", "The ground state's bands, in r²SCAN+rVV10, touch or overlap only slightly, and that functional can close a real gap.", "Spin–orbit coupling takes the ground state's density of states at the Fermi level from 0.03 to 0.06 per eV per atom."]}, "run_times": {"this_property": ["The learned potential PET-OMat, relaxations of a supercell with a vacancy (47 atoms, 1 defect position): 17 s on 16 vCPUs (Intel Xeon).", "r²SCAN+rVV10 relaxation in a fixed cell, 2 runs (16 k-points, 4 steps): 26 s (47 atoms) and 27 s (48 atoms) on 16 vCPUs (AMD EPYC).", "r²SCAN+rVV10 single point, 4 runs (47 atoms): from 29 s (16 k-points) to 2.0 min (5×5×5 k-mesh) on 16 vCPUs (Intel Xeon), summing to 4.5 min.", "r²SCAN+rVV10 single point, 2 runs (6 atoms): 8 s (128 k-points) and 26 s (1,000 k-points) on 4 vCPUs (Intel Xeon).", "Together these used 94 vCPU-minutes.", "Its runs, timed or not, include those on the perfect crystal, but not any shared ones behind its element's energy."]}}